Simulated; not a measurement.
{"formula": "AgSeCl4", "space_group": "C2/c", "property": "band gap", "method": {"name": "HSE06, without phonons or spin–orbit coupling", "program": "dft", "known_error": "We have no test on such magnets, and in our tests on 44 magnetic insulators of 3d metals HSE06 missed the measured gap by 0.7 eV on average."}, "notes": ["HSE06's band edges were sought on its k-mesh, at points where the ground state's bands lie at or near their edges, and where its own levels pointed to a narrower gap. So a place that symmetry doesn't fix is usually taken from those bands, and is only rough.", "Coordinates of k are in the reciprocal axes of the conventional cell.", "The remaining notes are on the crystal's structure and ground state.", "r²SCAN+rVV10 can choose the wrong magnetic order, or give one to a crystal that really has none."], "values": {"band_gap_eV": 0.96, "gap_type": "indirect", "valence_top_at": "near k = (0.47, 0.03, 0.01)", "conduction_bottom_at": "Γ", "least_direct_gap_eV": 1.24, "least_direct_gap_at": "near k = (0.47, 0.03, 0.01)", "sizes_of_the_largest_moments_within_atomic_spheres_μB": {"Se": 0.33}}, "structure": {"cell": {"a": 7.62, "b": 13.808, "c": 6.717, "beta": 121.7}, "sites": [["Ag", "4e", 0, 0.1805, 0.25], ["Se", "4e", 0, 0.6686, 0.25], ["Cl", "8f", 0.2068, 0.1939, 0.7124], ["Cl", "8f", 0.217, 0.4446, 0.749]], "relaxed_in": "r²SCAN+rVV10", "starting_structure": "a calculated one from the Alexandria database"}, "ground_state": {"method": "r²SCAN+rVV10", "program": "dft", "energy_above_hull_meV_per_atom": 83, "band_gap_eV": 0.16, "magnetic_order": "antiferromagnetic"}, "run_times": {"this_property": ["HSE06 single point with band energies, 2 runs (12 atoms, 3×3×3 k-mesh, spin-polarised): 51 s (bands at 11 k-points) and 2.5 min (bands at 16 k-points) on 16 vCPUs (Intel Xeon).", "PBEsol+U single point (12 atoms, 12 k-points, spin-polarised): 14 s on 4 vCPUs (Intel Xeon).", "HSE06 single point (12 atoms, 3×3×3 k-mesh, spin-polarised): 46 s on 16 vCPUs (Intel Xeon).", "Together these used 67 vCPU-minutes."]}}